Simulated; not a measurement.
{"formula": "MgPd3Au", "space_group": "C2/c", "property": "orbital make-up of the electronic states", "method": {"name": "r²SCAN, with Löwdin's projections of the states", "program": "our DFT code", "known_error": "In our tests on 61 crystals, our DFT code and VASP agreed within 0.05 eV on a centre and 1 point on a share nine times in ten, but another choice of orbitals often changes a share by 10 to 60% of itself, and typically moves a centre by 0.1 eV, or by 0.3 for an early metal's d and 0.7 for a metal's p."}, "notes": ["Our DFT code projects the states on free atoms' orbitals, made orthogonal by Löwdin's method, and our own script averages over energy, so counts and shares are approximate.", "A shell's centre is the mean energy of the middle 80% of its filled states, over all its element's atoms, and its marks are the means around their 10% and 90% points. Its count includes its share of the bonds, so a formally empty shell has one too.", "Energies are from the Fermi level, and states are counted down to −12 eV. A shell may have gaps between its marks, so its centre is a mean and needn't be a level. Weight in a distant band can pull a mark far out, and the centre too.", "Densities of states are of both spins, and are converged to about 5%, except beside narrow peaks and in dips. Those at the Fermi level are averaged over about 0.1 eV, so beside a steep edge they take in its tail.", "The rest of the states lies in shells that aren't named, such as most elements' outer s, or in no orbital, as between the atoms. Most metals' empty p shells aren't projected on, so their neighbours' counts and shares take in part of that weight.", "These states are calculated without spin–orbit coupling, which would split Au 5d."], "structure": {"cell": {"a": 4.806, "b": 14.185, "c": 4.815, "beta": 107.31}, "sites": [["Mg", "4e", 0, 0.1481, 0.25], ["Pd", "4e", 0, 0.5495, 0.25], ["Pd", "4e", 0, 0.7482, 0.25], ["Pd", "4e", 0, 0.9479, 0.25], ["Au", "4e", 0, 0.3507, 0.25]], "relaxed_in": "r²SCAN", "starting_structure": "a calculated one from the Alexandria database"}, "values": {"filled_shells": {"Pd 4d": {"electrons_per_atom": 9.5, "centre_eV": -2.39, "lower_mark_eV": -4.6, "upper_mark_eV": -0.7}, "Au 5d": {"electrons_per_atom": 9.7, "centre_eV": -4.46, "lower_mark_eV": -5.5, "upper_mark_eV": -1.8}}, "states_at_the_fermi_level_per_eV_per_atom": 0.35, "mean_states_per_eV_per_atom_in_ranges_from_the_fermi_level": {"−1.5 to 0 eV": 1.24, "−0.3 to 0 eV": 0.47, "0 to 0.3 eV": 0.35, "0 to 1.5 eV": 0.29}, "shares_at_the_fermi_level_percent": {"Pd 4d": 56, "Au 5d": 7, "the rest": 37}, "states_at_the_fermi_level_per_eV_per_atom_of_its_element": {"Pd 4d": 0.33, "Au 5d": 0.12}}, "ground_state": {"method": "r²SCAN", "program": "our DFT code", "energy_above_hull_meV_per_atom": 10, "magnetic_order": "none"}, "notes_on_the_results": {"notes": ["Within 1.5 eV of the Fermi level the density of states, per eV and atom and averaged over about 0.1 eV, is highest (1.79) at −1.45 eV. Within 1.5 eV of the Fermi level it is lowest (0.26) at +1.15 eV."]}, "run_times": {"this_property": ["Our DFT code, r²SCAN single point with density of states (10 atoms, 8×8×8 k-mesh, 3,150-point k-mesh for the density of states): 61 s on 16 vCPUs (AMD EPYC)."]}}